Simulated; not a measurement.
{"formula": "Li2PbSiS4", "space_group": "I-42m", "property": "effective masses", "method": {"name": "r²SCAN without spin–orbit coupling or phonons, as the bare bands' conductivity masses, averaged over each edge's carriers at 300 K", "program": "The DFT code and BoltzTraP2 26.3.1", "known_error": "Without spin–orbit coupling, masses in compounds of Tl, Pb, Bi, Po or At can be far off, and in our tests on two lead chalcogenides were about four times the measured ones or more."}, "notes": ["A carrier's mass is the harmonic mean over directions.", "The distance to the next band is the least at one k-point, among the states within 0.1 eV of the edge.", "Spin–orbit coupling on its heavy atoms can change the masses markedly.", "Coordinates of k are in the reciprocal axes of the conventional cell.", "The remaining notes are on the crystal's structure and ground state.", "The gap in r²SCAN is typically 20 to 30% too narrow, by our tests.", "With spin–orbit coupling a gap in r²SCAN is usually too narrow, so it needn't be nearer the real one than the gap without."], "structure": {"cell": {"a": 6.466, "c": 7.804}, "sites": [["Li", "4d", 0, 0.5, 0.25], ["Pb", "2a", 0, 0, 0], ["Si", "2b", 0, 0, 0.5], ["S", "8i", 0.1906, 0.1906, 0.3432]], "relaxed_in": "r²SCAN", "starting_structure": "a calculated one, made by putting other elements into a structure from the Materials Project or the Crystallography Open Database and relaxing it with the learned potential PET-OMat"}, "values": {"electron_mass_mₑ": 0.49, "electron_masses_by_direction_mₑ": {"in the ab plane": 0.39, "along c": 1.1}, "electron_density_of_states_mass_mₑ": 2.3, "effective_density_of_conduction_states_at_300_K_per_cm3": 8.6e+19, "conduction_bottom_at": "near k = (0.69, 0, 0.14)", "distance_to_the_next_conduction_band_eV": 0.45, "hole_mass_mₑ": 0.59, "hole_masses_by_direction_mₑ": {"in the ab plane": 0.52, "along c": 0.84}, "hole_density_of_states_mass_mₑ": 2.6, "effective_density_of_valence_states_at_300_K_per_cm3": 1e+20, "valence_top_at": "zone-boundary point k = (0.5, 0, 0.5)", "distance_to_the_next_valence_band_eV": 0.25}, "ground_state": {"method": "r²SCAN", "program": "dft", "energy_above_hull_meV_per_atom": 0, "magnetic_order": "none"}, "run_times": {"this_property": ["r²SCAN single point with band energies, 2 runs (8 atoms, 75 k-points): 7 s (bands at 1 k-point) and 10 s (bands at 40 k-points) on 4 vCPUs (Intel Xeon).", "r²SCAN single point with band energies, 5 runs (8 atoms, 75 k-points): from 5 s (bands at 254 k-points) to 13 s (bands at 320 k-points) on 16 vCPUs, summing to 49 s.", "BoltzTraP2, band interpolation and Boltzmann transport (8 atoms, 5 bands, 723 irreducible k-points): 20 s on 4 vCPUs (Intel Xeon).", "Together these used 16 vCPU-minutes."]}}